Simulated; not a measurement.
{"formula": "Rb2YScTe4", "space_group": "P2/m", "property": "point defect", "of": {"defect": "Zr on Sc's site"}, "method": {"name": "HSE06 supercell at one k-point, with the atoms held where r²SCAN+rVV10 left them after a search in PBEsol, and corrected for its size", "program": "VASP 6.6.1, with our DFT code for the band gap and the permittivities, and pydefect 0.10.1 for the correction"}, "notes": ["Charges from +1 to −3 were calculated, in a supercell of 48 atoms whose images lie 9.8 Å apart. There, at one mean-value k-point, away from Γ, VASP relaxed 19 defect structures with PBEsol, and then, with r²SCAN+rVV10, the best at each charge that the defect held. A relaxation stops, often at its first step in the second functional, once it is predicted to gain under 4 meV more in the first or 8 meV in the second, and that gain is counted. One that runs out of steps may have up to 50 meV left. The size correction (after Kumagai and Oba) uses a static permittivity of 7.7 to 15.2 by axis.", "Where Zr has a partly filled d or f shell, its levels are less sure, since its structures and spins come from semilocal functionals, and a hybrid too can misplace such a shell.", "Only the nearest neighbours are listed, so longer bonds may be left out.", "The remaining notes are on the crystal's structure and ground state.", "The gap in r²SCAN+rVV10 is typically 20 to 30% too narrow, by our tests.", "With spin–orbit coupling a gap in r²SCAN+rVV10 is usually too narrow, so it needn't be nearer the real one than the gap without."], "values": {"host_band_gap_eV": 1.76, "stable_charges": [1, 0], "transition_levels": [{"charges": "+1/0", "above_valence_band_eV": 1.16, "below_conduction_band_eV": 0.6}]}, "structure": {"cell": {"a": 7.622, "b": 4.396, "c": 8.789, "beta": 106.77}, "sites": [["Rb", "1a", 0, 0, 0], ["Rb", "1e", 0.5, 0.5, 0], ["Y", "1f", 0, 0.5, 0.5], ["Sc", "1g", 0.5, 0, 0.5], ["Te", "2m", 0.2433, 0, 0.6993], ["Te", "2n", 0.2786, 0.5, 0.306]], "relaxed_in": "r²SCAN+rVV10", "starting_structure": "a calculated one from the Alexandria database"}, "ground_state": {"method": "r²SCAN+rVV10", "program": "our DFT code", "energy_above_hull_meV_per_atom": 8, "magnetic_order": "none"}, "notes_on_the_results": {"notes": ["VASP then ran HSE06 on five of the defect's structures and on the perfect cell, with the atoms held. Those are the states that were stable in r²SCAN or might become so, with any other spin that lay lowest in PBEsol but that neither of the two could hold, and the hybrid hasn't tested any other charge. The valence-band top is the perfect cell's highest level, moved by r²SCAN's step from its k-point to the true top, and the gap of 1.8 eV is HSE06's by our DFT code. These values leave out spin–orbit coupling, which narrows the ground state's gap by 0.29 eV.", "As the Fermi level rises through the gap, the defect's charge goes from +1 to 0. (+1/0) lies 1.16 eV above the valence-band top and 0.60 eV below the conduction-band bottom. No negative state was found to be stable in the gap (though the crossing (0/−1) lies only 0.12 eV inside the conduction band).", "Counting from the valence-band top, the study from r²SCAN+rVV10's energies, in the same gap, has (+1/0) at 1.14 eV; (0/−1) at 1.68 eV.", "At a charge of +1, it has 6 Te at 2.95 Å, where Sc had 6 Te at 2.98 Å. At a charge of 0, with one unpaired electron and 85% of the atoms' spin on one Zr, it has 6 Te at 3.01 Å, where Sc had 6 Te at 2.98 Å.", "In HSE06 some of the charge is in a band at a charge of −3, so that state is left out."], "on_the_method": {"known_error": "Twenty donors' levels were 0.13 eV from measured ones on average, but the eight deeper than 0.1 eV were 0.3 off and the worst 1.2."}}, "run_times": {"this_property": ["Our DFT code, r²SCAN single point, 2 runs (8 atoms): 12 s (36 k-points) and 16 s (140 k-points) on 4 vCPUs (Intel Xeon).", "Our DFT code, r²SCAN single point with band energies (8 atoms, 36 k-points, bands at 96 k-points): 5 s on 16 vCPUs (AMD EPYC).", "Our DFT code, r²SCAN single point with band energies, 2 runs (8 atoms): 12 s (36 k-points, bands at 21 k-points) and 15 s (72 k-points, bands at 4 k-points) on 4 vCPUs (Intel Xeon).", "Our DFT code, HSE06 single point with band energies (8 atoms, 48 k-points, bands at 2 k-points): 2.4 min on 16 vCPUs (Intel Xeon).", "Our DFT code, r²SCAN DFPT Γ-point phonons, permittivity and Born charges with their ground state (8 atoms, 80 k-points, further k-points of its own for the field's response): 43 s on 16 vCPUs (AMD EPYC).", "pydefect, finite-size charge corrections, 30 runs: 2 to 7 s each on 4 vCPUs (AMD EPYC), summing to 1.8 min.", "Its runs, timed or not, include those on the perfect crystal, and the semilocal search for the defect's structures."]}}